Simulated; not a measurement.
{"layers_of": "dmap", "formula": "C5H12NO", "series": "Only the coverage changes.", "abbreviations": {"dmap": "1-dimethylamino-2-propoxide, C5H12NO"}, "face": "NiSi(010)", "about": "Part of a network of reactions for the thermal atomic layer deposition of NiSi on itself. The slab was cut from the crystal at rev-vdW-DF2's lattice (a = 5.156, b = 3.364, c = 5.600 Å), and is 6.7 Å thick, with its lowest 40% of atoms held and Ni and Si outermost. In rev-vdW-DF2 its surface energy is 16% above that of the lowest face that was tried, (111), at chemical potentials midway between those of the film's equilibria with its two neighbouring solids. In rev-vdW-DF2's tests of this slab with Cl, CO and an adatom, a finer k-mesh than the energies' moved an energy of adsorption by up to 0.01 eV (0.9%), a wider cell (where the site was the same) by 0.05 eV (3.9%), and more held layers by 0.03 eV (2.3%), where the percentages are of those energies' mean size. Large adsorbates in the wide cell also shift the top atoms sideways, by up to 0.5 Å, which those tests don't cover. ", "method": "Plane-wave PAW DFT in our DFT code. rev-vdW-DF2 made the structures and vibrations, from starts that learned potentials proposed, and r²SCAN+rVV10, optB88-vdW and RPBE are single points on those structures. optB88-vdW is close kin to rev-vdW-DF2, so their agreement shows little. RPBE has no dispersion, so it binds large fragments too weakly, to the slab and to each other. A star marks what is adsorbed. Energies are electronic, with no zero-point energy unless they say so. PET-MAD ran with D3 dispersion. The slab is Ni60Si60, with its lowest 48 atoms held, in a cell of 1.73 nm² by 27.5 Å, with a dipole correction. Its k-mesh is 2×2 shifted for structures and 3×3 shifted for energies, which are extrapolated from a Gaussian smearing of 0.2 eV. Each energy had a search for lower electronic states. rev-vdW-DF2's also tested for a magnet, and the other methods have spin only where it found one. Each layer is the lowest that was found with every copy whole and touching the slab, and with no atom of the slab over about 1.8 Å from its site. It has to repeat with the cell, so an order that doesn't fit is missed. Copies may not come within bonding distance, of about 1.25 single bonds, except by metal, Si or B atoms, or as bare P. Nothing here tests a layer against breaking up, or against a compound of the film. The cell holds only a few copies, and some counts can't pack evenly in it. So where the binding jumps, and by how much, depends on the cell as well as on the ligand. ", "known_errors": ["Against 9 binding energies of H, O and small molecules on Ru, Rh and Ir, derived from measurements, the mean absolute error was 0.33 eV (29% of the mean size) in rev-vdW-DF2, 0.49 (43%) in r²SCAN+rVV10, 0.33 (29%) in optB88-vdW and 0.29 (25%) in RPBE. In rev-vdW-DF2, all of them were too strong. RPBE's error is mostly that of NH₃ and two alkanes, which it binds too weakly or not at all. In rev-vdW-DF2, 7 differences between them of over 0.2 eV (0.61 on average) were 25% off, and 100% had the right sign. So rev-vdW-DF2 missed our pass mark (0.2 eV and 25%, with differences under 50% off and 85% right in sign). Trends between faces are barely tested. No measured case had a halogen, a precursor or a large ligand, or was on Mo or a compound.", "Against the 7 densest layers seen in vacuum on Ru and Rh, the mean absolute error was 0.10 of a layer (17% of the mean size) in rev-vdW-DF2, 0.14 (23%) in r²SCAN+rVV10, 0.10 (17%) in optB88-vdW and 0.08 (14%) in RPBE. Ours end where one more molecule binds by under 30 kT, partly at assumed temperatures, and Cl's and Br's were 56% and 31% too dense in rev-vdW-DF2, though slow sticking may limit the measured ones. Against 2 measured falls of binding with coverage on Ru, the mean absolute error was 0.18 eV (41% of the mean size) in rev-vdW-DF2, 0.15 (34%) in r²SCAN+rVV10, 0.18 (40%) in optB88-vdW and 0.07 (16%) in RPBE. So rev-vdW-DF2 met our pass mark (20% in the layers, and 0.2 eV and 50% in the falls). No measured case was of a large ligand, or on Mo or a compound.", "For 42 random fragments and faces, a search twice as long from another seed differed by 0.010 eV a copy on average over 216 counts (4% of their mean change with coverage), and 0.24 at worst, where no atom of the slab had moved by over 0.8 Å. Where one had, it was 0.037 eV a copy on average over 69 counts (11% of their mean change with coverage), and 0.23 at worst.", "In 54 random cases with no spin in the narrower cells, VASP's r²SCAN+rVV10 gave the changes in a copy's mean energy with coverage within 0.011 eV of this program's on average (2.4% of their mean size), and 0.05 eV at worst."], "search": "At each count the learned potential PET-MAD began 64 to 112 relaxations, of ordered and random arrangements and of changes to the lowest. Another learned potential also ranked the lowest, with short anneals. DFT relaxed up to 5 of each count, and a lower one may exist.", "reaction": "5 CH4(g) + H2O(g) + NH3(g) → dmap* + 6.5 H2(g)", "how_to_read": "A further copy's energy is the mean for those added since the row before. Structures have z from the clean slab's highest atom, and leave out H. Distances between copies leave out H.", "clean_face_in_rev-vdW-DF2": {"sides_Å": [[15.23, 0.0], [-4.75, 11.38]], "repeats_of_its_smallest_cell": 6, "work_function_eV": 5.02, "highest_atoms_Å": "Si 7.90 1.00 -1.63; Si 7.28 8.59 -1.63; Si 0.29 1.00 -1.63; Si -0.33 8.59 -1.63; Si 3.78 4.80 -1.63; Si 11.40 4.80 -1.63; Si 8.27 4.17 -1.63; Si 12.39 0.38 -1.63; Si 0.66 4.17 -1.63; Si 4.78 0.38 -1.63; Si 4.15 7.96 -1.63; Si 11.76 7.96 -1.63; Ni 6.05 4.98 -1.65; Ni 10.17 1.19 -1.65; Ni -1.56 4.98 -1.65; Ni 2.56 1.19 -1.65; Ni 1.94 8.78 -1.65; Ni 9.55 8.78 -1.65; Ni 4.78 2.65 -1.65; Ni 4.16 10.24 -1.65; Ni 12.39 2.65 -1.65; Ni -3.46 10.24 -1.65; Ni 0.66 6.44 -1.65; Ni 8.27 6.44 -1.65; Si 6.66 6.65 -0.01; Si 10.78 2.85 -0.01; Si -0.95 6.65 -0.01; Si 3.17 2.85 0.00; Si 2.54 10.44 0.00; Si 10.15 10.44 -0.01; Si 6.39 3.39 0.00; Si 5.76 10.98 0.00; Si -1.22 3.39 0.00; Si -1.85 10.98 0.00; Si 2.27 7.19 0.00; Si 9.88 7.18 0.00; Ni 8.53 2.56 -0.10; Ni 7.90 10.15 -0.10; Ni 0.92 2.56 -0.10; Ni 0.29 10.15 -0.10; Ni 4.41 6.36 -0.10; Ni 12.02 6.36 -0.10; Ni 9.77 4.92 -0.10; Ni 13.89 1.12 -0.10; Ni 2.16 4.92 -0.09; Ni 6.28 1.13 -0.09; Ni 5.65 8.71 -0.10; Ni -1.96 8.71 -0.10"}, "layers": [{"copies": 1, "per_nm²": 0.6, "each_further_copy_eV": {"rev-vdW-DF2": 2.13, "r²SCAN+rVV10": 2.37, "optB88-vdW": 2.06, "signs": "agree"}, "in_rev-vdW-DF2": {"copies_by_their_bonds": {"N to 1 Si; O to 1 Si": 1}, "bonds_to_the_slab_Å": {"N–Si": "2.09", "O–Si": "1.68"}, "mean_bader_charge_e": -0.83, "work_function_eV": 3.94, "largest_move_of_a_slab_atom_Å": 0.47, "structure_Å": "C 3.75 6.84 3.17; C 2.78 7.93 2.74; O 2.01 7.57 1.60; C 3.53 9.23 2.51; N 2.71 10.43 2.10; C 1.41 10.48 2.82; C 3.49 11.65 2.46"}}, {"copies": 2, "per_nm²": 1.2, "each_further_copy_eV": {"rev-vdW-DF2": 2.19, "r²SCAN+rVV10": 2.45, "optB88-vdW": 2.02, "signs": "agree"}, "mean_of_all_copies_eV": {"rev-vdW-DF2": 2.16, "r²SCAN+rVV10": 2.41, "optB88-vdW": 2.04}, "in_rev-vdW-DF2": {"copies_by_their_bonds": {"N to 1 Si; O to 1 Si": 2}, "bonds_to_the_slab_Å": {"N–Si": "2.10 to 2.12", "O–Si": "1.69"}, "to_the_nearest_other_copy_Å": "3.88", "mean_bader_charge_e": -0.85, "work_function_eV": 3.29, "largest_move_of_a_slab_atom_Å": 0.5, "structure_Å": "C 2.81 10.64 3.94; C 3.16 11.27 2.59; O 3.00 10.30 1.57; C 4.53 11.96 2.51; N 5.74 11.15 2.11; C 5.80 9.85 2.83; C 6.94 11.95 2.48; C 0.26 3.06 3.19; C -0.72 4.14 2.74; O -1.49 3.75 1.62; C 0.03 5.45 2.49; N -0.78 6.65 2.09; C -2.08 6.69 2.81; C 0.00 7.86 2.46"}}, {"copies": 3, "per_nm²": 1.7, "each_further_copy_eV": {"rev-vdW-DF2": 3.04, "r²SCAN+rVV10": 3.18, "optB88-vdW": 2.81, "signs": "agree"}, "mean_of_all_copies_eV": {"rev-vdW-DF2": 2.45, "r²SCAN+rVV10": 2.67, "optB88-vdW": 2.3}, "in_rev-vdW-DF2": {"copies_by_their_bonds": {"N to 1 Si; O to 1 Si": 3}, "bonds_to_the_slab_Å": {"N–Si": "2.13 to 2.17", "O–Si": "1.69 to 1.71"}, "to_the_nearest_other_copy_Å": "3.72 to 3.90", "mean_bader_charge_e": -0.88, "work_function_eV": 2.91, "largest_move_of_a_slab_atom_Å": 0.24}}, {"copies": 4, "per_nm²": 2.3, "each_further_copy_eV": {"rev-vdW-DF2": 3.18, "r²SCAN+rVV10": 3.52, "optB88-vdW": 2.9, "signs": "agree"}, "mean_of_all_copies_eV": {"rev-vdW-DF2": 2.63, "r²SCAN+rVV10": 2.88, "optB88-vdW": 2.45}, "in_rev-vdW-DF2": {"copies_by_their_bonds": {"N to 1 Si; O to 1 Si": 3, "O to 1 Si": 1}, "bonds_to_the_slab_Å": {"N–Si": "2.14 to 2.16", "O–Si": "1.69 to 1.72"}, "to_the_nearest_other_copy_Å": "3.39 to 3.69", "mean_bader_charge_e": -0.88, "work_function_eV": 2.88, "largest_move_of_a_slab_atom_Å": 0.25}}, {"copies": 5, "per_nm²": 2.9, "each_further_copy_eV": {"rev-vdW-DF2": 3.81, "r²SCAN+rVV10": 4.22, "optB88-vdW": 3.47, "signs": "agree"}, "mean_of_all_copies_eV": {"rev-vdW-DF2": 2.87, "r²SCAN+rVV10": 3.15, "optB88-vdW": 2.65}, "in_rev-vdW-DF2": {"copies_by_their_bonds": {"O to 1 Si": 2, "N to 1 Si; O to 1 Si": 2, "N to 1 Ni; O to 2 Si": 1}, "bonds_to_the_slab_Å": {"N–Ni": "2.26", "N–Si": "2.15 to 2.24", "O–Si": "1.69 to 1.90"}, "to_the_nearest_other_copy_Å": "2.94 to 3.22", "mean_bader_charge_e": -0.86, "work_function_eV": 2.84, "largest_move_of_a_slab_atom_Å": 0.7}}, {"copies": 6, "per_nm²": 3.5, "each_further_copy_eV": {"rev-vdW-DF2": 4.17, "r²SCAN+rVV10": 4.54, "optB88-vdW": 3.74, "signs": "agree"}, "mean_of_all_copies_eV": {"rev-vdW-DF2": 3.09, "r²SCAN+rVV10": 3.38, "optB88-vdW": 2.83}, "in_rev-vdW-DF2": {"copies_by_their_bonds": {"O to 1 Si": 4, "N to 1 Ni; O to 1 Si": 1, "N to 1 Si; O to 1 Si": 1}, "bonds_to_the_slab_Å": {"N–Ni": "2.22", "N–Si": "2.07", "O–Si": "1.67 to 1.69"}, "to_the_nearest_other_copy_Å": "2.85 to 3.41", "mean_bader_charge_e": -0.84, "work_function_eV": 3.22, "largest_move_of_a_slab_atom_Å": 0.31, "structure_Å": "C -2.20 6.38 3.37; C -0.90 6.99 2.89; O -0.45 6.38 1.66; C 0.24 6.78 3.90; N -0.16 6.85 5.30; C -0.55 8.20 5.71; C 0.90 6.35 6.16; C 0.69 10.03 2.59; C 2.18 9.99 2.83; O 2.95 10.17 1.65; C 2.61 11.05 3.85; N 2.20 10.71 5.22; C 2.07 11.88 6.06; C 3.10 9.74 5.83; C 12.22 10.02 3.30; C 10.85 10.41 2.79; O 10.60 9.73 1.55; C 9.77 10.07 3.83; N 9.91 8.78 4.50; C 9.09 8.73 5.71; C 9.57 7.68 3.62; C 6.75 3.75 4.02; C 5.95 4.31 2.84; O 6.60 3.92 1.64; C 5.93 5.83 2.97; N 4.80 6.53 2.33; C 3.54 6.11 2.96; C 5.00 7.96 2.61; C 4.00 1.56 3.83; C 2.95 1.91 2.78; O 3.64 2.60 1.73; C 1.80 2.79 3.32; N 0.85 2.10 4.19; C 1.31 1.92 5.56; C -0.43 2.82 4.19; C 11.00 -0.25 3.93; C 11.38 0.16 2.51; O 10.29 -0.01 1.61; C 11.90 1.60 2.47; N 10.94 2.66 2.01; C 9.59 2.55 2.63; C 11.51 3.95 2.46"}}, {"copies": 7, "per_nm²": 4.0, "each_further_copy_eV": {"rev-vdW-DF2": 5.2, "r²SCAN+rVV10": 5.31, "optB88-vdW": 4.95, "signs": "agree"}, "mean_of_all_copies_eV": {"rev-vdW-DF2": 3.39, "r²SCAN+rVV10": 3.66, "optB88-vdW": 3.14}, "in_rev-vdW-DF2": {"copies_by_their_bonds": {"O to 1 Si": 5, "N to 1 Si; O to 1 Si": 2}, "bonds_to_the_slab_Å": {"N–Si": "2.01 to 2.04", "O–Si": "1.68 to 1.72"}, "to_the_nearest_other_copy_Å": "2.69 to 3.14", "mean_bader_charge_e": -0.84, "work_function_eV": 2.95, "largest_move_of_a_slab_atom_Å": 0.35}}], "denser_layers": "The search stopped once further copies bound over 3.5 eV more weakly than a lone one on PET-MAD. The last rows may lie past any real saturation.", "whether_the_methods_agree_on_further_copies": {"margin_eV": 0.05, "on_each_member's_sign": {"agree": 7, "disagree": 0}, "on_each_pair's_order": {"agree": 17, "disagree": 2, "too_close_to_tell": 2}}, "run_times": ["a search for a fragment's layers with the learned potential PET-MAD (272 atoms): 9,815 s on 16 vCPUs (Intel Xeon).", "anneals by molecular dynamics, and relaxations with a learned potential, and not DFT, 7 runs (139 to 253 atoms): 105 to 144 s each on one shared H100.", "relaxations with a learned potential, and not DFT, 7 runs (139 to 253 atoms): 2 to 7 s each on one shared H100.", "rev-vdW-DF2 relaxation of a slab in our DFT code, 31 runs (120 to 253 atoms): 128 to 1,370 s each on 16 vCPUs (AMD EPYC, Intel Xeon).", "a run of our DFT code that needed more memory, 2 runs (139 to 196 atoms): 356 to 1,328 s each on 16 vCPUs (Intel Xeon).", "rev-vdW-DF2 single point on a slab in our DFT code, with a search for lower electronic states, 5 runs (139 to 253 atoms): 370 to 410 s each on 32 vCPUs (AMD EPYC, Intel Xeon).", "r²SCAN+rVV10 single point on a slab in our DFT code, with a search for lower electronic states, 5 runs (120 to 196 atoms): 374 to 1,125 s each on 16 vCPUs (AMD EPYC, Intel Xeon).", "optB88-vdW single point on a slab in our DFT code, with a search for lower electronic states, 5 runs (120 to 196 atoms): 103 to 290 s each on 16 vCPUs (AMD EPYC, Intel Xeon).", "RPBE single point on a slab in our DFT code, with a search for lower electronic states, 5 runs (120 to 196 atoms): 61 to 146 s each on 16 vCPUs (AMD EPYC).", "rev-vdW-DF2 single point on a slab in our DFT code, with a search for lower electronic states, 4 runs (120 to 177 atoms): 47 to 2,034 s each on 16 vCPUs (AMD EPYC, Intel Xeon).", "r²SCAN+rVV10 single point on a slab in our DFT code, with a search for lower electronic states, 3 runs (215 to 253 atoms): 185 to 579 s each on 32 vCPUs (AMD EPYC).", "optB88-vdW single point on a slab in our DFT code, with a search for lower electronic states, 3 runs (215 to 253 atoms): 64 to 215 s each on 32 vCPUs (AMD EPYC, Intel Xeon).", "RPBE single point on a slab in our DFT code, with a search for lower electronic states, 3 runs (215 to 253 atoms): 117 to 154 s each on 32 vCPUs (AMD EPYC, Intel Xeon)."]}